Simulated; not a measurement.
{"formula": "Ti6AsN4", "space_group": "Cmcm", "property": "relaxed structure and formation energy", "method": {"name": "r²SCAN", "program": "dft", "known_error": "On compounds other than oxides and halides in our tests, it missed measured formation enthalpies by 0.06 eV per atom and volumes by 1.6% on average. Its competing phases and elements may have used any of our builds. Put on one zero, their energies agreed within 0.13 meV per atom in nine of ten, but about one magnetic run in fifty ended in another state."}, "notes": ["A learned potential took the relaxation's first steps, and DFT finished it. No distortion of lower symmetry was looked for, except any that an order of spins or orbitals brings, so the crystal may be unstable against one.", "The hull is built from a list of measured and predicted phases of these elements, in the same method. Most of those were relaxed by a learned potential and then loosely by DFT, which in a few left the potential's cell as it was.", "In our tests the cohesive energies of 22 transition metals missed by 0.4 eV per atom on average, and a compound carries its elements' errors in proportion.", "The states at the Fermi level are averaged over about 0.1 eV.", "A label such as Ti1 counts that element's sites, in the structure's order.", "The formation energy is relative to ω-Ti (lower in r²SCAN than its usual form), black As (not its usual form) and N₂ molecules.", "Our list of phases has no other structure of this formula, so none was compared."], "values": {"formation_energy_eV_per_atom": -1.646, "energy_above_hull_meV_per_atom": 49, "cohesive_energy_eV_per_atom": 6.2, "band_gap_eV": 0.0, "states_at_fermi_level_per_eV_per_atom": 0.49, "unenhanced_sommerfeld_coefficient_mJ_per_K2_per_mol_of_atoms": 1.16, "density_g_per_cm3": 5.61, "volume_Å3_per_atom": 11.25, "magnetic_order": "none", "dimensions_of_bonding": 3, "is_polar": false, "nearest_neighbours_Å": {"Ti–N": 2.0, "Ti–As": 2.5}, "neighbours": {"Ti1": "6 N (2 at 2.12 and 4 at 2.18 Å) and 12 Ti at 2.84 to 3.13 Å [TiN₆ octahedron]", "Ti2": "2 N at 2.07 Å (151° apart), 2 As at 2.50 Å and 10 Ti (4 at 2.88, 2 at 3.13 and 4 at 3.20 Å) [1 more As at 3.08 Å]", "Ti3": "5 N (1 at 2.04, 2 at 2.15 and 2 at 2.20 Å), 12 Ti at 2.84 to 3.20 Å and 1 As at 2.90 Å [TiN₅As octahedron]", "Ti4": "3 N (1 at 2.00 and 2 at 2.08 Å), 2 As at 2.56 Å and 10 Ti at 2.84 to 3.17 Å", "As": "8 Ti (2 at 2.50, 4 at 2.56 and 2 at 2.90 Å)", "N1": "6 Ti at 2.07 to 2.15 Å", "N2": "6 Ti at 2.00 to 2.20 Å"}, "lowest_mixture_of_other_formulas": [{"formula": "TiN", "space_group": "Fm-3m", "share_of_atoms": 0.545, "formation_energy_eV_per_atom": -1.943, "structure_is_from": "the Materials Project"}, {"formula": "Ti3AsN", "space_group": "Cmcm", "share_of_atoms": 0.455, "formation_energy_eV_per_atom": -1.397, "structure_is_from": "Alexandria"}], "energy_above_that_mixture_meV_per_atom": 49}, "structure": {"cell": {"a": 3.133, "b": 10.061, "c": 15.702}, "sites": [["Ti", "4a", 0, 0, 0], ["Ti", "4c", 0, 0.1412, 0.25], ["Ti", "8f", 0, 0.2786, 0.5799], ["Ti", "8f", 0, 0.4607, 0.149], ["As", "4c", 0, 0.8348, 0.25], ["N", "8f", 0, 0.0902, 0.1221], ["N", "8f", 0, 0.3613, 0.0386]], "relaxed_in": "r²SCAN", "before_relaxation": {"source": "a calculated one from the Alexandria database", "space_group": "Cmcm", "cell": {"a": 3.14, "b": 10.125, "c": 15.786}, "sites": [["Ti", "4a", 0, 0, 0], ["Ti", "4c", 0, 0.1415, 0.25], ["Ti", "8f", 0, 0.2781, 0.5797], ["Ti", "8f", 0, 0.4609, 0.1488], ["As", "4c", 0, 0.8353, 0.25], ["N", "8f", 0, 0.0905, 0.1222], ["N", "8f", 0, 0.3613, 0.0387]]}}, "notes_on_the_results": {"notes": ["Through its 0 to 2 As and 2 to 6 N, each Ti shares edges with 6 to 12 Ti, and corners with 6 to 12 Ti (Ti–N/As–Ti 78 to 179°).", "No lower state came from starting with parallel or opposed spins."]}, "run_times": {"relaxation_and_ground_state": ["The learned potential PET-MAD, first guess at the structure, which DFT may not use (22 atoms): 10 s on 4 vCPUs (Intel Xeon).", "r²SCAN single point, 2 runs (22 atoms): 25 s (160 k-points, light settings) and 26 s (40 k-points, spin-polarised) on 4 vCPUs (Intel Xeon).", "r²SCAN single point, 13 runs: from 10 s to 28 s (both of those: 22 atoms, 160 k-points, spin-polarised, light settings) on 16 vCPUs, summing to 3.1 min.", "r²SCAN relaxation (22 atoms, 160 k-points, 7 steps): 47 s on 16 vCPUs (Intel Xeon).", "r²SCAN single point with band energies (22 atoms, 216 k-points, bands at 188 k-points): 29 s on 16 vCPUs (Intel Xeon).", "Together these used 74 vCPU-minutes."]}}